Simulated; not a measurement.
{"formula": "Cu2CdSiTe4", "space_group": "I-42m", "property": "lattice thermal conductivity", "of": {"temperature_K": 600}, "method": {"name": "the phonons' Boltzmann equation with three-phonon, four-phonon and isotope scattering, and wave-like tunnelling between branches, on forces from r²SCAN+rVV10", "program": "The DFT code, phono3py 4.13 and FourPhonon 1.3, with our own scripts for the force constants", "known_error": "In our test of r²SCAN near 300 K on 7 crystals with such strongly damped phonons, it was typically a factor of 1.4 from the measured value, and mostly too low."}, "notes": ["The crystal is taken as perfectly ordered, and any mixing of its elements on one kind of site, as in a solid solution, would usually lower the conductivity, and greatly if their masses differ widely.", "The conductivity is a mean over directions, for the perfect lattice as it is at 0 K, whether or not that survives to this temperature.", "The strongest bonds set the cubic forces' share, which says little of a loosely held atom.", "The carriers' medians are weighted by the heat that each mode carries, and that of the free path needn't be the product of the other two. These medians follow whichever modes still carry the heat, so more scattering can raise them.", "Branches are counted from the lowest at each wavevector.", "The phonons' mesh has 1,210 wavevectors, and a listed mode's share of the heat is that of all its equivalent wavevectors together. The modes nearest Γ also stand for the longer waves that the mesh misses, so their shares, and those of the lowest frequencies, depend on the mesh. The four-phonon rates are sampled at random, so the lifetime and share of a mode that is scattered mostly that way can be far off.", "Tunnelling between branches is in the conductivity, and is left out of the shares of the heat and of the medians. Tunnelling isn't calculated again for any figure in grains, with one isotope or without four-phonon scattering.", "The grains' walls are taken to scatter every phonon.", "Wavevectors q are in the reciprocal axes of the conventional cell.", "The values leave out spin–orbit coupling.", "The remaining notes are on the crystal's structure and ground state.", "r²SCAN+rVV10 puts Cu's and Ag's filled d levels too high, so such a compound's gap is typically 0.6 to 1.1 eV too narrow, and can close.", "With spin–orbit coupling a gap in r²SCAN+rVV10 is usually too narrow, so it needn't be nearer the real one than the gap without."], "caution": "Some of these results are doubtful; see the notes after them.", "structure": {"cell": {"a": 6.117, "c": 11.784}, "sites": [["Cu", "4d", 0, 0.5, 0.25], ["Cd", "2a", 0, 0, 0], ["Si", "2b", 0, 0, 0.5], ["Te", "8i", 0.2299, 0.2299, 0.3651]], "relaxed_in": "r²SCAN+rVV10", "starting_structure": "a calculated one from the Materials Project"}, "values": {"conductivity_W_per_m_K": 2.2, "conductivity_by_axis_W_per_m_K": {"a": 2.4, "b": 2.4, "c": 1.9}, "isotopically_pure_conductivity_W_per_m_K": 2.2, "conductivity_in_100_nm_grains_W_per_m_K": 1.4, "lattice_thermal_diffusivity_mm2_per_s": 1.5, "isochoric_heat_capacity_MJ_per_m3_K": 1.48, "heat_carriers": {"median_free_path_nm": 53, "median_speed_km_per_s": 1.9, "median_lifetime_ps": 22, "percent_of_heat_capacity_that_carries_half_the_heat": 0.57}, "frequency_below_which_heat_is_carried_cm-1": {"50%": 28, "90%": 74}, "percent_of_heat_by_frequency_cm-1": {"0 to 20": 37, "20 to 40": 35, "40 to 60": 12, "60 to 80": 6, "80 to 100": 4, "100 to 120": 3, "over 120": 2}, "percent_of_heat_by_branch": {"1": 31, "2": 27, "3": 20, "4": 2, "5": 5, "6": 4, "7 to 24": 12}, "modes_that_carry_the_most_heat": [{"branch": 3, "at": "q = (1/11, 0, 0)", "equivalent_wavevectors": 4, "frequency_cm-1": 18, "speed_km_per_s": 3.6, "lifetime_ps": 86, "percent_of_heat": 5.8}, {"branch": 1, "at": "q = (1/11, 0, 0)", "equivalent_wavevectors": 4, "frequency_cm-1": 11, "speed_km_per_s": 2.3, "lifetime_ps": 180, "percent_of_heat": 4.7}, {"branch": 2, "at": "q = (1/11, 0, 0)", "equivalent_wavevectors": 4, "frequency_cm-1": 12, "speed_km_per_s": 2.3, "lifetime_ps": 130, "percent_of_heat": 3.5}, {"branch": 1, "at": "q = (1/11, 0, 1/5)", "equivalent_wavevectors": 8, "frequency_cm-1": 12, "speed_km_per_s": 1.5, "lifetime_ps": 150, "percent_of_heat": 3.4}, {"branch": 3, "at": "q = (0, 0, 1/5)", "equivalent_wavevectors": 2, "frequency_cm-1": 20, "speed_km_per_s": 3.5, "lifetime_ps": 82, "percent_of_heat": 3.0}, {"branch": 2, "at": "q = (1/11, 0, 1/5)", "equivalent_wavevectors": 8, "frequency_cm-1": 17, "speed_km_per_s": 2.2, "lifetime_ps": 63, "percent_of_heat": 3.0}, {"branch": 3, "at": "q = (1/11, 0, 1/5)", "equivalent_wavevectors": 8, "frequency_cm-1": 29, "speed_km_per_s": 3.7, "lifetime_ps": 22, "percent_of_heat": 2.9}, {"branch": 3, "at": "q = (1/11, 1/11, 0)", "equivalent_wavevectors": 4, "frequency_cm-1": 28, "speed_km_per_s": 3.8, "lifetime_ps": 40, "percent_of_heat": 2.6}], "heat_capacity_weighted_anharmonic_linewidth_percent_of_frequency": 4.2, "that_linewidth_without_four_phonon_scattering_percent": 2.1, "cubic_forces_at_classical_thermal_displacements_percent_of_harmonic": 30, "four_phonon_percent_of_heat_carrying_phonons_scattering": 29, "tunnelling_percent_of_conductivity": 5}, "ground_state": {"method": "r²SCAN+rVV10", "program": "dft", "energy_above_hull_meV_per_atom": 6, "magnetic_order": "none"}, "notes_on_the_results": {"notes": ["The force constants were fitted to the forces in 140 randomly displaced supercells, without the long-range forces of Born charges, which couldn't be calculated.", "The conductivity would be 45% higher without four-phonon scattering, and 1% lower in the relaxation-time approximation.", "Our own correction for the longest sound waves, which phono3py's mesh samples poorly, gives 14% of the conductivity.", "At 600 K its phonons are strongly damped. Heat then also shifts their frequencies, which is left out, and can change the value by a third or more.", "A separate calculation of its harmonic spectrum, by frozen waves, found no imaginary mode at its own wavevectors."]}, "run_times": {"this_property": ["Drawing of randomly displaced supercells: 1 s on 4 vCPUs (AMD EPYC).", "r²SCAN+rVV10 single point, 128 runs: from 22 s (32 atoms, 9 k-points) to 2.3 min (40 atoms, 16 k-points) on 16 vCPUs, summing to 90 min.", "r²SCAN+rVV10 single point, 16 runs (24 atoms, 9 k-points): 66 s to 2.3 min each on 4 vCPUs, summing to 23 min.", "r²SCAN DFPT permittivity and Born charges with their ground state (8 atoms, 200 k-points, 800-point k-mesh for the field's response in a reduced basis): 5.6 min on 16 vCPUs (AMD EPYC).", "r²SCAN DFPT permittivity and Born charges with their ground state (8 atoms, 800 k-points, 1,920-point k-mesh for the field's response in a reduced basis): 10 min on 32 vCPUs (AMD EPYC).", "phono3py and FourPhonon, phonon Boltzmann transport with three-phonon scattering and randomly sampled four-phonon processes, after a fit of force constants to given forces (8 atoms, 1,210 three-phonon q-points): 2.5 min on 16 vCPUs (AMD EPYC).", "Together these used 33 vCPU-hours."]}}